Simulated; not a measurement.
{"material": "amorphous Ni₅₀B₃₀Ta₂₀", "nominal_atomic_percent": {"B": 30.0, "Ni": 50.0, "Ta": 20.0}, "how_its_cells_were_made": "The learned potential PET-MAD-S 1.6 cooled 6 melts of about 100 atoms (starting temperature 3900 to 4200 K) at 110 to 120 K/ps, with its pressure corrected to DFT's, to 45% of their starting temperature, and then to 300 K in a few ps. VASP, in r²SCAN at one k-point, without spin, then relaxed each glass's atoms and volume at 0 K. So fast a quench leaves more disorder than a real glass has, and the composition may really crystallise or unmix.", "cell": "Number 1 of 6. One cell's values scatter about the glass's.", "atoms_in_the_cell": {"B": 30, "Ni": 50, "Ta": 20}, "structure": {"method": "A learned potential's quench, relaxed in r²SCAN by VASP.", "cubic_cell_side_angstrom": 10.168, "positions_angstrom": {"B": [[7.7, 6.88, 9.22], [8.52, 9.25, 8.4], [6.39, 4.36, 5.55], [8.24, 0.43, 1.34], [5.98, 7.55, 5.17], [7.6, 4.07, 1.82], [6.79, 6.01, 8.13], [0.63, 9.6, 9.53], [4.62, 1.86, 6.18], [6.46, 1.52, 3.68], [4.16, 0.15, 5.7], [4.22, 6.71, 2.13], [7.91, 8.01, 2.62], [3.51, 2.98, 3.64], [9.82, 7.67, 5.4], [4.56, 3.15, 9.56], [7.03, 4.41, 7.32], [3.39, 10.14, 2.23], [1.3, 4.31, 1.37], [7.07, 0.11, 8.83], [0.96, 1.07, 5.95], [4.49, 4.62, 0.45], [1.0, 4.49, 6.72], [1.98, 6.19, 8.98], [0.07, 3.8, 5.32], [4.03, 9.48, 7.66], [7.55, 1.82, 0.25], [3.33, 6.59, 5.16], [2.99, 6.48, 3.42], [6.55, 8.51, 3.68]], "Ni": [[2.3, 9.84, 6.42], [0.5, 5.71, 0.22], [4.14, 8.16, 6.16], [8.85, 7.66, 7.14], [10.02, 5.82, 5.63], [7.83, 2.1, 2.27], [5.13, 9.48, 9.38], [1.14, 1.59, 9.69], [3.85, 8.55, 0.98], [2.85, 1.8, 5.35], [2.96, 3.74, 6.84], [6.01, 7.64, 1.97], [8.11, 9.95, 3.25], [9.99, 1.1, 2.3], [1.72, 10.09, 1.11], [8.35, 3.97, 5.81], [2.28, 6.04, 6.9], [1.31, 4.2, 8.65], [3.8, 1.07, 0.51], [0.17, 0.35, 7.74], [5.29, 3.23, 7.59], [6.62, 2.21, 5.79], [7.28, 6.18, 6.17], [1.66, 7.65, 4.92], [4.66, 3.5, 5.09], [5.59, 0.61, 7.31], [2.97, 6.06, 0.58], [7.41, 8.74, 0.1], [3.73, 4.95, 8.78], [0.89, 2.32, 4.28], [1.58, 7.87, 10.11], [9.71, 7.24, 3.47], [4.93, 5.79, 4.13], [10.03, 9.55, 5.55], [4.31, 1.11, 3.61], [5.87, 5.23, 1.9], [3.59, 7.54, 8.49], [6.11, 10.09, 4.89], [3.41, 4.64, 2.36], [2.57, 9.71, 8.99], [6.83, 3.58, 3.77], [0.27, 2.66, 6.98], [7.93, 0.07, 6.77], [5.82, 1.62, 9.52], [1.98, 8.01, 2.38], [9.49, 7.77, 9.41], [9.08, 0.47, 9.78], [2.76, 3.39, 0.21], [7.95, 8.32, 5.07], [1.22, 5.84, 2.57]], "Ta": [[9.64, 4.09, 3.06], [6.34, 8.27, 7.52], [5.46, 6.77, 9.93], [9.82, 8.78, 1.53], [2.06, 2.22, 2.14], [8.82, 1.63, 4.85], [7.48, 6.03, 3.8], [1.07, 8.04, 7.56], [4.86, 5.71, 6.79], [2.17, 4.62, 4.64], [9.17, 5.27, 8.13], [6.68, 4.24, 9.64], [5.27, 2.8, 1.8], [8.06, 2.3, 8.06], [3.17, 1.74, 8.18], [9.52, 3.28, 0.31], [4.21, 8.51, 3.75], [1.57, 10.03, 3.82], [5.92, 10.16, 1.79], [8.32, 6.19, 1.12]]}}, "density": {"method": "The volume that VASP's r²SCAN gave after the learned potential's quench.", "known_error": "Against 31 measured amorphous metals it was 3% high on average, and its root-mean-square error in a change was 9%.", "g_per_cm3": 10.9}, "resistivity": {"method": "Calculated by the Kubo–Greenwood formula, in r²SCAN without spin, by our plane-wave PAW DFT code, at 500 eV on a shifted 3×3×3 mesh. The formula's delta function is broadened to a half-width of 0.1 eV at 1/e of its height. The conductivity is averaged over the axes. The structure is VASP's relaxed one, with no thermal motion, so the temperature enters only by the Fermi function. Spin–orbit coupling, localisation beyond the cell, and a real sample's impurities, voids and surfaces are left out.", "known_error": "It narrowly missed our bar on 93 measured amorphous metals with under 40% of Mn, Fe and Co. It was about 10% low on average, and the root-mean-square error of the logarithm was 26% (32% among films), against 53% for one constant. By a split made afterwards, the 71 that are based on transition metals give 21% against 28%, with 83% of clearly different pairs in the right order, where our bar is 85%. All ten that measure over 300 µΩ cm came out at 0.4 to 0.7 of that. Only one of the 93 held nitrogen, and none was a boride or phosphide of an early transition metal.", "cautions": ["Some of these results are doubtful; see the notes after them."], "at_300_k_microohm_cm": 198.0, "at_other_broadenings_microohm_cm": {"0.05 eV": 220.0, "0.2 eV": 189.0, "0.4 eV": 177.0}, "notes_on_the_results": {"cautions": ["In this cell, the program found no broadening at which the conductivity is level at 300 K.", "Among the checked alloys that were calculated at 100 to 200 µΩ cm, one constant did as well as this method (22%), so a small difference from another such alloy may not be real."]}}, "density_of_states": {"method": "Our sums over the same levels, in r²SCAN without spin, by our plane-wave PAW DFT code, each broadened by exp(−x²/s²) with s = 0.15 eV, and counting both spins.", "known_error": "It wasn't checked against measurements. A measured Sommerfeld coefficient is larger than the bare one, by the electrons' coupling to vibrations and spins.", "at_the_fermi_level_per_ev_and_atom": 0.5}, "run_times": ["r²SCAN ground state and Kubo–Greenwood sums in our DFT code (100 atoms): 184 s on 16 vCPUs (AMD EPYC)."]}